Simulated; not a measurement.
{"formula": "In2TeSe4", "space_group": "I4/m", "property": "point defect", "of": {"defect": "Sb on Te's site"}, "method": {"name": "HSE06 supercell at one k-point, with the atoms held where r²SCAN+rVV10 left them after a search in PBEsol, and corrected for its size", "program": "VASP 6.6.1, with our DFT code for the band gap and the permittivities, and pydefect 0.10.1 for the correction", "known_error": "Only two deep acceptors' levels were checked, which were 0.06 and 0.13 eV deeper than measured."}, "notes": ["Charges from +1 to −1 were calculated, in a supercell of 56 atoms whose images lie 12.8 Å apart. There, at one mean-value k-point, away from Γ, VASP relaxed ten defect structures with PBEsol, and then, with r²SCAN+rVV10, the best at each charge that the defect held. A relaxation stops, often at its first step in the second functional, once it is predicted to gain under 4 meV more in the first or 8 meV in the second, and that gain is counted. One that runs out of steps may have up to 50 meV left. The size correction (after Kumagai and Oba) uses a static permittivity of 10 to 23 by axis.", "VASP then ran HSE06 on three of the defect's structures and on the perfect cell, with the atoms held. Those are the states that were stable in r²SCAN or might become so, and the hybrid hasn't tested any other charge. The valence-band top is the perfect cell's highest level, moved by r²SCAN's step from its k-point to the true top, and the gap of 2.1 eV is HSE06's by our DFT code. These values leave out spin–orbit coupling, which hardly changes the ground state's gap.", "This Sb has no valence electron left to give once the defect's charge is −1, so at +1 the further holes are on the host's atoms. Only the nearest neighbours are listed, so longer bonds may be left out.", "The remaining notes are on the crystal's structure and ground state.", "The gap in r²SCAN+rVV10 is typically 20 to 30% too narrow, by our tests."], "structure": {"cell": {"a": 7.566, "c": 6.965}, "sites": [["In", "4d", 0, 0.5, 0.25], ["Te", "2a", 0, 0, 0], ["Se", "8h", 0.1891, 0.3236, 0]], "relaxed_in": "r²SCAN+rVV10", "starting_structure": "a calculated one from the Alexandria database"}, "values": {"host_band_gap_eV": 2.05, "stable_charges": [1, 0, -1], "transition_levels": [{"charges": "+1/0", "above_valence_band_eV": 1.14, "below_conduction_band_eV": 0.92}, {"charges": "0/-1", "above_valence_band_eV": 1.78, "below_conduction_band_eV": 0.27}]}, "ground_state": {"method": "r²SCAN+rVV10", "program": "our DFT code", "energy_above_hull_meV_per_atom": 0, "magnetic_order": "none"}, "notes_on_the_results": {"notes": ["As the Fermi level rises through the gap, the defect's charge goes from +1 to 0, then −1. (+1/0) lies 1.14 eV above the valence-band top and 0.92 eV below the conduction-band bottom. (0/−1) lies 1.78 eV above the valence-band top and 0.27 eV below the conduction-band bottom.", "Counting from the valence-band top, the study from r²SCAN+rVV10's energies, in the same gap, has (+1/0) at 1.06 eV; (0/−1) at 1.71 eV.", "At a charge of −1, it has 4 Se at 2.89 Å, where Te had 4 Se at 2.84 Å. At a charge of 0, with one unpaired electron and 74% of the atoms' spin on one Sb, it has 4 Se at 2.87 Å, where Te had 4 Se at 2.84 Å, and lies 0.4 Å off the site. At a charge of +1, it has 4 Se at 2.80 Å, where Te had 4 Se at 2.84 Å, and lies 0.9 Å off the site."]}, "run_times": {"this_property": ["Our DFT code, r²SCAN single point, 2 runs (7 atoms): 5 s (45 k-points) and 33 s (192 k-points) on 4 vCPUs (Intel Xeon Platinum 8488C).", "Our DFT code, r²SCAN single point with band energies, 5 runs (7 atoms): from 5 s (45 k-points, bands at 43 k-points) to 15 s (45 k-points, bands at 57 k-points) on 4 vCPUs, summing to 53 s.", "Our DFT code, HSE06 single point with band energies (7 atoms, 45 k-points, bands at 7 k-points): 72 s on 16 vCPUs (Intel Xeon).", "Our DFT code, r²SCAN DFPT Γ-point phonons, permittivity and Born charges with their ground state (7 atoms, 72 k-points, 6×6×6 k-mesh for the density and further k-points of its own for the field's response): 3.3 min on 4 vCPUs (Intel Xeon Platinum 8375C).", "pydefect, finite-size charge corrections, 11 runs: 2 to 3 s each on 4 vCPUs (AMD EPYC), summing to 25 s.", "Its runs, timed or not, include those on the perfect crystal, and the semilocal search for the defect's structures."]}}